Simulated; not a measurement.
{"formula": "Ca2Co2Rh3B4", "space_group": "Fmmm", "property": "relaxed structure and formation energy", "method": {"name": "r²SCAN", "program": "dft", "known_error": "On alloys and other crystals with few anions or none in our tests, it missed measured formation enthalpies by 0.05 eV per atom and volumes by 1.5% on average. Its competing phases and elements may have used any of our builds. Put on one zero, their energies agreed within 0.13 meV per atom in nine of ten, but about one magnetic run in fifty ended in another state."}, "notes": ["A learned potential took the relaxation's first steps, and DFT finished it. No distortion of lower symmetry was looked for, except any that an order of spins or orbitals brings, so the crystal may be unstable against one.", "The hull is built from a list of measured and predicted phases of these elements, in the same method. Most of those were relaxed by a learned potential and then loosely by DFT, which in a few left the potential's cell as it was.", "In our tests the cohesive energies of 22 transition metals missed by 0.4 eV per atom on average, and a compound carries its elements' errors in proportion.", "The states at the Fermi level are averaged over about 0.1 eV.", "A label such as Rh1 counts that element's sites, in the structure's order.", "Our list of phases has no other structure of this formula, so none was compared.", "r²SCAN puts the magnetic metals Cr, Fe and Co too low in energy beside many of their compounds, so one that has been made can seem unstable, most of all where that element is among its competing phases. In our tests, the formation energies of CoSb, Co₂P, Zr₂Co, HfCo₂, FeGe, FeSi and Cr₃Si lay about 0.1 to 0.2 eV per atom above measured ones, but those of Pt's alloys with Cr or Fe (CrPt₃, FePt, FePt₃ and Fe₃Pt) lay about as far below."], "values": {"formation_energy_eV_per_atom": -0.52, "energy_above_hull_meV_per_atom": 33, "cohesive_energy_eV_per_atom": 5.49, "band_gap_eV": 0.0, "states_at_fermi_level_per_eV_per_atom": 0.38, "unenhanced_sommerfeld_coefficient_mJ_per_K2_per_mol_of_atoms": 0.9, "density_g_per_cm3": 6.59, "volume_Å3_per_atom": 12.61, "magnetic_order": "none", "dimensions_of_bonding": 3, "is_polar": false, "nearest_neighbours_Å": {"Co–B": 1.98, "Rh–B": 2.16, "Ca–B": 2.82}, "neighbours": {"Ca": "8 B (2 at 2.82, 4 at 3.08 and 2 at 3.28 Å), 4 Co at 2.99 Å, 6 Rh (2 at 3.07 and 4 at 3.18 Å) and 3 Ca (1 at 3.15 and 2 at 3.47 Å)", "Co": "4 B at 1.98 Å, 2 Co at 2.64 Å, 2 Rh at 2.70 Å and 4 Ca at 2.99 Å", "Rh1": "4 B at 2.18 Å, 4 Rh at 2.77 Å and 4 Ca at 3.07 Å", "Rh2": "4 B at 2.16 Å, 4 Rh (2 at 2.64 and 2 at 2.77 Å), 2 Co at 2.70 Å and 4 Ca at 3.18 Å", "B": "2 Co at 1.98 Å, 3 Rh (2 at 2.16 and 1 at 2.18 Å) and 3 Ca (1 at 2.82 and 2 at 3.08 Å)"}, "lowest_mixture_of_other_formulas": [{"formula": "CaRh2B2", "space_group": "Fddd", "share_of_atoms": 0.682, "formation_energy_eV_per_atom": -0.696, "structure_is_from": "the Materials Project"}, {"formula": "CaCo2B2", "space_group": "I4/mmm", "share_of_atoms": 0.227, "formation_energy_eV_per_atom": -0.346, "structure_is_from": "OQMD"}, {"formula": "Co", "share_of_atoms": 0.091}], "energy_above_that_mixture_meV_per_atom": 33}, "structure": {"cell": {"a": 5.273, "b": 9.733, "c": 10.807}, "sites": [["Ca", "8i", 0, 0, 0.3543], ["Co", "8f", 0.25, 0.25, 0.25], ["Rh", "4a", 0, 0, 0], ["Rh", "8e", 0.25, 0.25, 0], ["B", "16m", 0, 0.163, 0.1381]], "relaxed_in": "r²SCAN", "before_relaxation": {"source": "a calculated one, made by putting other elements into a structure from the Materials Project or the Crystallography Open Database and relaxing it with the learned potential PET-OMat", "space_group": "Fmmm", "cell": {"a": 5.317, "b": 9.818, "c": 10.855}, "sites": [["Ca", "8i", 0, 0, 0.3526], ["Co", "8f", 0.25, 0.25, 0.25], ["Rh", "4a", 0, 0, 0], ["Rh", "8e", 0.25, 0.25, 0], ["B", "16m", 0, 0.1646, 0.1367]]}}, "notes_on_the_results": {"notes": ["The formation energy is relative to fcc Ca, ferromagnetic fcc Co (lower in r²SCAN than its usual form), fcc Rh and α-rhombohedral B.", "No lower state came from starting with parallel or opposed spins."]}, "run_times": {"relaxation_and_ground_state": ["r²SCAN single point, 7 runs (11 atoms): from 13 s (240 k-points, light settings) to 31 s (240 k-points, spin-polarised, light settings) on 4 vCPUs (AMD EPYC), summing to 2.1 min.", "r²SCAN single point, 5 runs: from 10 s (11 atoms, 768 k-points) to 42 s (22 atoms, 128 k-points, spin-polarised, light settings) on 16 vCPUs (AMD EPYC), summing to 91 s.", "r²SCAN relaxation, 2 runs (11 atoms): 14 s (256 k-points, 6 steps) and 16 s (768 k-points, 3 steps) on 16 vCPUs (AMD EPYC).", "r²SCAN single point with band energies (11 atoms, 320 k-points, bands at 298 k-points): 15 s on 16 vCPUs (AMD EPYC).", "Together these used 45 vCPU-minutes."]}}